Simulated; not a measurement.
{"formula": "Ni2Ir", "space_group": "C2/m", "property": "magnetic ground state among collinear orders", "method": {"name": "r²SCAN", "program": "dft", "known_error": "On metals of V to Ni other than oxides and halides in our tests, it told rightly whether a magnet has a net moment or is an antiferromagnet in 82 of 96, made strong magnets' net moments 14% too large on average, and gave moments to 13 of 22 that have no magnetic order. Its competing phases and elements may have used any of our builds. Put on one zero, their energies agreed within 0.13 meV per atom in nine of ten, but about one magnetic run in fifty ended in another state."}, "notes": ["The moments are spins alone, and a site's is that within a sphere whose radius is about 0.4 of its atom's shortest bond.", "A label such as Ni1 counts that element's sites, in the structure's order.", "The values with spin–orbit coupling rest on a further run, with no atom moved and the spins started along c. All the others leave it out.", "Moments that are too large can reverse the polarisation's sign, as they do in iron.", "In our tests r²SCAN made most magnetic metals' net moments too large, a few by over half. A weak moment can be several times too large, and even a large one may not be real.", "The magnetic orders were compared without spin–orbit coupling, which is strong on Ir, and can change which is lowest."], "caution": "Some of these results are doubtful; see the notes after them.", "values": {"magnetic_order": "ferromagnetic", "kind_of_order_is_decided_in_this_method": true, "net_moment_μB_per_formula_unit": 2.27, "magnetisation_T": 0.74, "site_moments_μB": {"Ni1": 0.79, "Ni2": 0.87, "Ir": 0.72}, "spin_polarisation_at_fermi_level_percent": -29, "with_spin_orbit": {"sizes_of_spin_moments_μB": {"Ni": 0.78, "Ir": 0.64}, "net_spin_moment_μB_per_formula_unit": 2.1}, "without_it_on_the_same_k_points": {"sizes_of_spin_moments_μB": {"Ni": 0.83, "Ir": 0.73}, "net_spin_moment_μB_per_formula_unit": 2.28}, "list_of_orders": [{"order": "parallel spins", "energy_meV_per_magnetic_atom": 0}, {"order": "spins opposed in none of the Ni1–Ni1 pairs at 2.51 Å, all of the Ni2–Ni2 pairs at 2.55 Å and none of the Ni1–Ni1 pairs at 2.60 Å (0.6 μB on Ni and 0.3 μB on Ir)", "energy_meV_per_magnetic_atom": 23}, {"order": "spins opposed in all of the Ni1–Ni1 pairs at 2.51 Å, none of the Ni2–Ni2 pairs at 2.55 Å and all of the Ni1–Ni1 pairs at 2.60 Å (0.3 to 0.8 μB on Ni and 0.4 μB on Ir)", "energy_meV_per_magnetic_atom": 28}]}, "structure": {"cell": {"a": 9.381, "b": 2.622, "c": 6.075, "beta": 105.61}, "sites": [["Ni", "4i", 0.1427, 0, 0.0305], ["Ni", "4i", 0.1964, 0, 0.6393], ["Ir", "4i", 0.4748, 0, 0.7021]], "relaxed_in": "r²SCAN", "starting_structure": "a calculated one from the Alexandria database"}, "ground_state": {"method": "r²SCAN", "program": "dft", "energy_above_hull_meV_per_atom": 63}, "notes_on_the_results": {"notes": ["By their coarse meshes of k-points, the list's energies can be several meV off.", "The polarisation is averaged over about 0.1 eV, and is negative since it favours the minority spin.", "Another structure of this formula, one from Alexandria in space group Cmcm, lies 16 meV per atom below the crystal.", "This is the lowest state found from 33 collinear starts. The list's distances and energies, per Ni or Ir atom, are from rougher runs with fewer k-points, on the structure relaxed from parallel spins. With the two compared states relaxed and with the full k-points, the best other state lies 21 meV per Ni or Ir atom higher. The list leaves out further states, from +32 up."]}}